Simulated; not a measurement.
{"formula": "ScHf2Zr", "space_group": "R3m", "property": "plasma frequency and Fermi velocity", "method": {"name": "r²SCAN", "program": "The DFT code and BoltzTraP2 26.3.1", "known_error": "In our tests on 28 metals, its plasma frequencies missed the measured ones by 13% in the median and were mostly too high, most of all in the magnets Fe and FeSn, at 1.7 and 2.6 times the measured."}, "notes": ["BoltzTraP2 interpolated the bands from 264 irreducible k-points. The sums over the Fermi surface are at 300 K, without spin–orbit coupling. The plasma frequency is Drude's, unscreened. All electrons are taken to have one mean free path λ, which isn't calculated. Correlations that make electrons heavier are left out."], "values": {"plasma_frequency_eV": 3.61, "rms_fermi_velocity_1e5_m_per_s": 2.93, "resistivity_times_mean_free_path_1e-16_ohm_m2": 11.9, "lowest_plasma_frequency_eV": 2.94, "highest_plasma_frequency_eV": 3.91, "resistivity_times_mean_free_path_along_best_axis_1e-16_ohm_m2": 10.3, "resistivity_times_mean_free_path_along_worst_axis_1e-16_ohm_m2": 17.5}, "structure": {"cell": {"a": 3.222, "c": 30.883}, "sites": [["Sc", "3a", 0, 0, 0], ["Hf", "3a", 0, 0, 0.2491], ["Hf", "3a", 0, 0, 0.4179], ["Zr", "3a", 0, 0, 0.8339]], "relaxed_in": "r²SCAN", "starting_structure": "a calculated one from the Alexandria database"}, "ground_state": {"method": "r²SCAN", "program": "dft", "energy_above_hull_meV_per_atom": 74, "magnetic_order": "none"}, "notes_on_the_results": {"notes": ["The plasma frequency is 3.91 eV in the ab plane and 2.94 along c, with a root mean square of 3.61. On their own k-mesh, these sums have 1.35 states per eV and atom at the Fermi level.", "The resistivity times λ is 10.3 × 10⁻¹⁶ Ω m² in the ab plane and 17.5 along c, with a harmonic mean of 11.9."]}, "run_times": {"this_property": ["r²SCAN single point with band energies, 3 runs (4 atoms, 432 k-points): from 18 s (bands at 88 k-points) to 48 s (bands at 320 k-points) on 4 vCPUs (Intel Xeon), summing to 91 s.", "BoltzTraP2, band interpolation and Boltzmann transport, 2 runs (4 atoms, 7 bands): 5 s (88 irreducible k-points) and 5 s (264 irreducible k-points) on 4 vCPUs (AMD EPYC).", "Together these used 6.7 vCPU-minutes."]}}